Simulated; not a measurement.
{"formula": "Te2Se", "space_group": "P6_3mc", "property": "point defect", "of": {"defect": "Te vacancy", "site": ["Te", "2a", 0, 0, 0]}, "method": {"name": "r²SCAN+rVV10 supercell at one k-point, searched from several starting structures in PBEsol, corrected for its size, and set against HSE06's band edges", "program": "VASP 6.6.1, with our DFT code for the band edges and the permittivity, and pydefect 0.10.1 for the correction", "known_error": "Seven anion vacancies' levels were 0.6 eV from measured ones on average; formation energies were 0.5 eV off for Schottky and Frenkel pairs, nearly all in halides, and a like calculation of neutral oxygen vacancies was 0.8 eV off."}, "notes": ["Charges from +2 to −2 were calculated, in a supercell of 48 atoms whose images lie 10.8 Å apart. There, at one mean-value k-point, away from Γ, VASP relaxed 16 defect structures with PBEsol, and then, with r²SCAN+rVV10, the best at each charge that the defect held. A relaxation stops, often at its first step in the second functional, once it is predicted to gain under 4 meV more in the first or 8 meV in the second, and that gain is counted. One that runs out of steps may have up to 50 meV left. The size correction (after Kumagai and Oba) uses a static permittivity of 18 to 194 by axis. Of two sites it is on the one that is lowest at a charge of 0, by 0.00 eV in PBEsol. Its other charges were started only there, and on another site its levels may differ.", "The remaining notes are on the crystal's structure and ground state.", "Without spin–orbit coupling, a narrow gap in r²SCAN+rVV10 of a compound of Sb, Te, Hg or Tl can be too wide as well as too narrow.", "With spin–orbit coupling a gap in r²SCAN+rVV10 is usually too narrow, so it needn't be nearer the real one than the gap without."], "caution": "Some of these results are doubtful; see the notes after them.", "values": {"host_band_gap_eV": 0.8, "stable_charges": null, "transition_levels": [{"charges": "-1/-2", "above_valence_band_eV": null, "below_conduction_band_eV": null}], "formation_energy_with_fermi_level_at_valence_band_top_eV": {"-1": null, "-2": 2.01}, "formation_energy_with_fermi_level_in_mid_gap_eV": null, "growth_for_these_energies": {"favours_the_defect": "most", "chemical_potentials_from_elements_at_0_K_eV": {"Te": 0.0}, "in_equilibrium_with": ["the phases into which the crystal would decompose, in its place", "elemental Te"]}}, "structure": {"cell": {"a": 4.07, "c": 12.738}, "sites": [["Te", "2a", 0, 0, 0], ["Te", "2b", "1/3", "2/3", 0.1472], ["Se", "2b", "1/3", "2/3", 0.7738]], "relaxed_in": "r²SCAN+rVV10", "starting_structure": "a calculated one from the Open Quantum Materials Database"}, "ground_state": {"method": "r²SCAN+rVV10", "program": "our DFT code", "energy_above_hull_meV_per_atom": 56, "magnetic_order": "none"}, "notes_on_the_results": {"notes": ["From another starting structure this defect rearranged the whole cell, so a lower form exists, its energies are upper limits, and its levels may be wrong.", "Aligned by the mean electrostatic potential, HSE06's valence-band top lies 0.12 eV below r²SCAN+rVV10's, and its conduction-band bottom 0.07 eV above r²SCAN+rVV10's, whose gap is 0.60 eV with the supercell's settings. These values leave out spin–orbit coupling, which narrows the ground state's gap by 0.31 eV. Unless it is said below, a deep level stays put while those edges move, so its depth changes by that edge's shift.", "The level (−1/−2) isn't settled: at a charge of −1, its hole might trap itself in so polar a crystal, and no distortion that would trap it was calculated. Whatever that state's energy, the charges 0 and −2 cross 0.59 eV above the valence-band top and 0.21 eV below the conduction-band bottom.", "At a charge of 0, its 3 nearest Te (at first 3.01 Å away) move by up to 0.1 Å outwards and 0.4 Å inwards. At a charge of +2, its 3 nearest Te (at first 3.01 Å away) move about 0.05 Å outwards. At a charge of −2, its 3 nearest Te (at first 3.01 Å away) move by up to 0.2 Å outwards and 0.4 Å inwards.", "These energies put the crystal 47 meV per atom above its competing phases of other formulas, so it is taken as level with them, which narrows the chemical potentials' range or fixes them.", "These further numbers aren't settled. A state at a charge of −1 isn't counted, since a carrier might trap itself more deeply. If it is counted, then by r²SCAN+rVV10's own states, at +2, +1, 0, −1 and −2, (0/−1) lies 0.21 eV below the conduction-band bottom, and (−1/−2) lies 0.21 eV below the conduction-band bottom.", "A separate search, for the crystal's doping limits, found this defect lower, with a formation energy at the valence-band top of −0.76 eV at a charge of +4, though perhaps on another site. So a stable charge or a level may be missing or wrong here. Whether a charge more positive than −1 is stable isn't known, since that turns on an energy that this method can't give.", "These numbers aren't settled, and are only for information. The charges that came out stable are +2, 0 and −2. With the Fermi level at the valence-band top, the formation energy came out at 0.07 eV at a charge of +2, 0.73 eV at +1, 0.82 eV at 0 and 2.00 eV or less at −1. A bound isn't a run's energy, but that of the next charge with a weakly bound carrier added. Counted from the valence-band top, the runs put the level (+2/0) at 0.38 eV and the level (0/−2) at 0.59 eV. In mid-gap the formation energy came out at 0.82 eV.", "The remark that a lower form exists rests on a run at a charge of −6, beyond the charges that were calculated here. So a further charge may be stable, but that doesn't show a lower form at any of these.", "The remaining notes are on the crystal's structure and ground state.", "The crystal's relaxation began in space group Cmc2_1 with 6 atoms in the primitive cell, and ended within 0.03 Å of the higher symmetry of space group P6_3mc.", "The crystal lies 56 meV per atom above another structure of this formula, one from our own calculations in space group C2, whose strongest bonds, judged by their lengths, form chains."]}, "run_times": {"this_property": ["Our DFT code, r²SCAN single point, 2 runs (6 atoms): 11 s (48 k-points) and 18 s (243 k-points) on 4 vCPUs (AMD EPYC).", "Our DFT code, r²SCAN single point with band energies, 4 runs (6 atoms, 128 k-points): from 14 s (bands at 10 k-points) to 35 s (bands at 147 k-points) on 4 vCPUs (AMD EPYC), summing to 93 s.", "Our DFT code, HSE06 single point with band energies (6 atoms, 96 k-points, bands at 9 k-points): 2.6 min on 16 vCPUs (AMD EPYC).", "Our DFT code, r²SCAN single point with band energies (6 atoms, 96 k-points, bands at 4 k-points): 12 s on 4 vCPUs (AMD EPYC).", "Our DFT code, r²SCAN DFPT Γ-point phonons, permittivity and Born charges with their ground state (6 atoms, 243 k-points, 784-point k-mesh for the density and further k-points of its own for the field's response): 1.7 min on 16 vCPUs (AMD EPYC).", "pydefect, finite-size charge corrections, 16 runs: 2 to 3 s each on 4 vCPUs (AMD EPYC), summing to 42 s.", "Its runs, timed or not, include those on the perfect crystal, and any on an element, but not those behind its hull of competing phases."]}}